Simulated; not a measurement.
{"formula": "C17H15N7O", "space_group": "P-1", "property": "spin–orbit splittings at the band edges", "method": {"name": "r²SCAN with spin–orbit coupling", "program": "dft", "known_error": "In our tests on 11 semiconductors with no atom heavier than tellurium, r²SCAN's split-off energies were typically 5% under the measured ones (in Carrier and Wei, arXiv:cond-mat/0403409), while its gaps are usually too narrow, and its spin splittings have had only one test against measurement (Sakano et al., arXiv:1205.3005)."}, "notes": ["The bands, and so the gap, were made self-consistent with spin–orbit coupling, with no atom moved.", "The crystal has an inversion, which with time reversal keeps every level twofold, so no band's spins are split.", "Coordinates of k are in the reciprocal axes of the conventional cell.", "The remaining notes are on the crystal's structure and ground state.", "In a crystal of molecules, the gap in r²SCAN+rVV10 was typically 35 to 45% narrower than by G₀W₀ in our tests."], "structure": {"cell": {"a": 5.326, "b": 10.581, "c": 14.37, "alpha": 112.49, "beta": 95.72, "gamma": 92.51}, "sites": [["C", "2i", -0.0195, 0.1769, 0.0619], ["C", "2i", 0.0111, 0.2857, 0.4876], ["C", "2i", 0.0369, 0.3343, 0.4058], ["C", "2i", 0.0476, 0.0217, 0.7739], ["C", "2i", 0.0683, 0.1826, 0.5943], ["C", "2i", 0.1414, 0.1009, 0.6526], ["C", "2i", 0.1744, 0.2033, 0.5165], ["C", "2i", 0.1999, 0.4581, 0.8518], ["C", "2i", 0.22, 0.3919, 0.9182], ["C", "2i", 0.2235, 0.2262, 0.123], ["C", "2i", 0.2561, 0.9453, 0.7622], ["C", "2i", 0.3581, 0.0294, 0.637], ["C", "2i", 0.3658, 0.4996, 0.7077], ["C", "2i", 0.3782, 0.439, 0.7834], ["C", "2i", 0.4137, 0.949, 0.6917], ["C", "2i", 0.4143, 0.7039, 0.1543], ["C", "2i", 0.4172, 0.3095, 0.9158], ["H", "2i", 0.0786, 0.977, 0.1708], ["H", "2i", 0.0472, 0.5213, 0.8491], ["H", "2i", 0.0814, 0.4023, 0.9705], ["H", "2i", 0.2048, 0.2508, 0.2032], ["H", "2i", 0.2469, 0.7225, 0.3314], ["H", "2i", 0.2925, 0.8844, 0.8071], ["H", "2i", 0.2612, 0.7697, 0.1609], ["H", "2i", 0.3318, 0.6123, 0.5868], ["H", "2i", 0.3439, 0.1655, 0.4848], ["H", "2i", 0.2973, 0.3199, 0.1164], ["H", "2i", 0.3562, 0.1481, 0.0959], ["H", "2i", 0.4813, 0.0384, 0.5839], ["H", "2i", 0.4426, 0.2541, 0.965], ["H", "2i", 0.4237, 0.1108, 0.3206], ["H", "2i", 0.5215, 0.4847, 0.6613], ["O", "2i", 0.233, 0.326, 0.366], ["N", "2i", 0.0119, 0.9032, 0.28], ["N", "2i", 0.1418, 0.7467, 0.392], ["N", "2i", 0.1737, 0.6128, 0.6218], ["N", "2i", 0.1737, 0.5639, 0.6958], ["N", "2i", 0.18, 0.6832, 0.4557], ["N", "2i", 0.2139, 0.8639, 0.9869], ["N", "2i", 0.4311, 0.6414, 0.2193]], "relaxed_in": "r²SCAN+rVV10", "starting_structure": "a measured one from the Crystallography Open Database"}, "values": {"r²SCAN_gap_without_the_coupling_eV": 2.88, "r²SCAN_gap_with_the_coupling_eV": 2.87, "valence_top_at": "near k = (0, 0.29, −0.42)", "conduction_bottom_at": "zone-boundary point k = (0.5, −0.5, 0)", "valence_spin_splitting_meV": 0, "valence_spin_splitting_coefficient_α_eV_Å": 0, "conduction_spin_splitting_meV": 0, "conduction_spin_splitting_coefficient_α_eV_Å": 0}, "ground_state": {"method": "r²SCAN+rVV10", "program": "dft", "energy_above_hull_meV_per_atom": 245, "magnetic_order": "none"}, "notes_on_the_results": {"notes": ["Without the coupling, neither edge is a threefold level that lies clear of the other bands, so no split-off energy is given.", "The remaining notes are on the crystal's structure and ground state.", "Its volume ends 7% smaller than in the measured structure from which it began. The calculation leaves out thermal and zero-point expansion."]}, "run_times": {"this_property": ["r²SCAN single point, 2 runs (80 atoms): 14 s (16 k-points) and 54 s (72 k-points) on 16 vCPUs (Intel Xeon).", "r²SCAN single point with band energies, 2 runs (80 atoms, 16 k-points): 38 s (bands at 87 k-points) and 39 s (bands at 69 k-points) on 16 vCPUs.", "r²SCAN+SOC single point with band energies (80 atoms, 16 k-points, with a search for the band edges over many further k-points): 51 s on 16 vCPUs (Intel Xeon).", "Together these used 52 vCPU-minutes."]}}